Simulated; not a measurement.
{"formula": "SrSnF6", "space_group": "Fm-3m", "property": "point defect", "of": {"defect": "interstitial Sn"}, "method": {"name": "r²SCAN supercell at one k-point, searched from several starting structures in PBEsol, corrected for its size, and set against HSE06's band edges", "program": "VASP 6.6.1, with our DFT code for the band edges and the permittivity, and pydefect 0.10.1 for the correction"}, "notes": ["Each charge's spin was chosen at a k-point that splits degenerate levels, and in PBEsol unless another came close there, so a higher one may be the true one. Only its likeliest places were calculated, so a lower one may have been missed. Only the nearest neighbours are listed, so longer bonds may be left out.", "The remaining notes are on the crystal's structure and ground state.", "The gap of a halide in r²SCAN is typically 25 to 35% too narrow, by our tests."], "caution": "Some of these results are doubtful; see the notes after them.", "values": {"stable_charges": null, "transition_levels": null, "formation_energy_with_fermi_level_at_valence_band_top_eV": null, "formation_energy_with_fermi_level_in_mid_gap_eV": null}, "structure": {"cell": {"a": 8.756}, "sites": [["Sr", "4a", 0, 0, 0], ["Sn", "4b", 0.5, 0.5, 0.5], ["F", "24e", 0.275, 0, 0]], "relaxed_in": "r²SCAN", "starting_structure": "a calculated one, made by putting other elements into a structure from the Materials Project or the Crystallography Open Database and relaxing it with the learned potential PET-OMat"}, "ground_state": {"method": "r²SCAN", "program": "our DFT code", "energy_above_hull_meV_per_atom": 16, "magnetic_order": "none"}, "notes_on_the_results": {"notes": ["Charges from +4 to 0 were calculated, in a supercell of 48 atoms whose images lie 10.7 Å apart. There, at one mean-value k-point, away from Γ, VASP relaxed 14 defect structures with PBEsol, and then, with r²SCAN, the best at each charge that the defect held. A relaxation stops, often at its first step in the second functional, once it is predicted to gain under 4 meV more in the first or 8 meV in the second, and that gain is counted. One that runs out of steps may have up to 50 meV left. The size correction (after Kumagai and Oba) uses a static permittivity of 4.3.", "The band edges are HSE06's, by our DFT code, 8.1 eV apart. Aligned by the mean electrostatic potential, HSE06's valence-band top lies 1.13 eV below r²SCAN's, and its conduction-band bottom 0.24 eV above r²SCAN's, whose gap is 6.72 eV with the supercell's settings. These values leave out spin–orbit coupling, which hardly changes the ground state's gap. Unless it is said below, a deep level stays put while those edges move, so its depth changes by that edge's shift.", "The defect's levels aren't settled, since at a charge of +4, +3 and 0 the whole cell rearranged. Started from the same rearrangement, the perfect supercell gains nothing that matters in PBEsol, so the rearrangement is the defect's own, and reaches too far for this cell.", "The study goes on without counting those runs of the defect, so none of the numbers below is settled. That leaves no calculated state at a charge of +4, +3 and 0, though one there may be stable. It may lie far lower, so any formation energy below may be far too high, and any charge beyond those that were calculated is a guess. As the Fermi level rises through the gap, the defect's charge goes from +2 to +1, then 0. (+2/+1) lies 5.27 eV above the valence-band top and 2.82 eV below the conduction-band bottom. (+1/0) isn't settled: at a charge of 0, a state that holds its electron may be missing. It isn't known whether the defect can turn negative.", "At a charge of +2, it has 8 F at 2.42 to 2.95 Å. At a charge of +1, with one unpaired electron and 52% of the atoms' spin on one Sn, it has 3 F at 2.12 to 2.19 Å, and 4 F atoms have moved 0.6 to 0.7 Å towards it.", "Formation energy, not settled: −0.35 eV with the Fermi level in mid-gap (−8.44 eV at the valence-band top and 4.67 eV or less at the conduction-band bottom), under the conditions of growth that favour the defect most, with a chemical potential, counted from the element at 0 K, of −0.74 eV for Sn, in equilibrium with solid SrSn₂F₆ (structure by analogy). Under the conditions that favour it least, it costs 8.69 eV more. Where the energy is below zero, the defect would form until it had moved the Fermi level.", "At a charge of +1 the defect can capture a hole from the valence-band top, which frees 5.27 eV. Its luminescence isn't settled, since its levels aren't, so these numbers are only for information. The atoms then move, by 7.5 amu^½ Å in mass-weighted distance, and give 2.86 eV to phonons, so the emission peaks at 2.41 eV. Of that relaxation, 0.50 eV is the correction for the cell's size, mostly for the ions' polarisation beyond it. The motion and its forces are only those within the cell. By the forces that set off that motion, the phonons' mean energy is 38 meV, and so the Huang–Rhys factor is 74. That makes the band 0.78 eV wide at half its height in the cold, and 0.98 eV at 300 K. The two states' parabolas cross 0.51 eV up, which is the classical barrier to capture without light. Any error in HSE06's gap passes into these energies.", "At a charge of +4, +3 and 0 at least one starting structure didn't settle, or rearranged the whole cell, and is left out.", "These further numbers aren't settled. States at a charge of +4, +3 and 0 aren't counted, since the whole cell rearranged. If they are counted, then by r²SCAN's own states, at +4, +3, +2, +1 and 0, (+4/+2) lies 1.35 eV above the valence-band top, the metastable (+1/0) lies 3.44 eV below the conduction-band bottom, (+2/0) lies 3.13 eV below the conduction-band bottom and the uncounted state at a charge of +3 misses being stable by 0.57 eV.", "The remaining notes are on the crystal's structure and ground state.", "The crystal lies 16 meV per atom above another structure of this formula, one from our own calculations in space group P4_2/m."], "on_the_method": {"known_error": "This sort of defect wasn't checked systematically, but donors' levels deeper than 0.1 eV were 0.4 eV from measured ones on average, and anion vacancies' 0.6 eV; formation energies were 0.5 eV off for Schottky and Frenkel pairs, nearly all in halides, and a like calculation of neutral oxygen vacancies was 0.8 eV off."}}, "run_times": {"this_property": ["Our DFT code, HSE06 single point (8 atoms, 3×3×3 k-mesh): 7 s on 16 vCPUs (AMD EPYC).", "Our DFT code, r²SCAN single point with band energies (8 atoms, 5×5×5 k-mesh, bands at 4 k-points): 7 s on 4 vCPUs (AMD EPYC).", "Our DFT code, r²SCAN DFPT Γ-point phonons, permittivity and Born charges with their ground state (8 atoms, 4×4×4 k-mesh, further k-points of its own for the field's response): 36 s on 4 vCPUs (AMD EPYC).", "pydefect, finite-size charge corrections, 16 runs: 1 to 2 s each on 4 vCPUs (AMD EPYC), summing to 31 s.", "Its runs, timed or not, include those on the perfect crystal, and any on an element, but not those behind its hull of competing phases."]}}